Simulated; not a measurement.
{"formula": "Y5HfRh6", "space_group": "Immm", "property": "optical response and colour of a metal", "method": {"name": "r²SCAN", "program": "dft", "known_error": "In our tests on 21 metals, its reflectance near 633 nm missed the measured one by 4 percentage points in the median, but by 19 to 28 in copper, TiN and AuAl₂, and in an earlier test by 38 in VN."}, "notes": ["The spectrum is that of independent particles, without local fields or spin–orbit coupling. The free electrons' damping isn't calculated, but taken as 0.1 eV. The transitions between bands are smeared by 0.1 eV, and their lifetimes, which would smooth peaks and dips, are left out.", "A reflectance is a flat surface's at normal incidence, and the colour is that of its mirror reflection in daylight. They and ε are means over polarisations. The film is free-standing and has that mean ε, and the sunlight is AM1.5G. The sphere is far smaller than the wavelength, and a value for a range is a mean over photon energy. The dip is the lowest clear local minimum from 390 to 750 nm, and its place is only rough.", "The lowest plasmon is taken as the first energy at which ε₁ rises through zero with an ε₂ under 2, or under 5 if that zero is sharp. The strongest peak of energy loss can lie far higher. Over 8 eV ε₁ often grazes zero, so the plasmon can be many eV wide, and another zero could have counted. Its energy hasn't been tested against measurement."], "values": {"unscreened_plasma_energy_of_free_electrons_eV": 4.58, "polarisation_of_plasmon_and_onset": "none, as they are those of the mean ε", "lowest_plasmon_eV": 11.49, "interband_onset_eV": null, "reflectance_percent": {"450 nm": 32, "550 nm": 43, "633 nm": 52, "650 nm": 54}, "permittivity_at_633_nm": {"ε1": -3.8, "ε2": 10}, "dip_in_reflectance": {"wavelength_nm": 450, "reflectance_percent": 32}, "interband_ε2": {"0.5 eV": 68, "0.75 eV": 41, "1 eV": 30, "1.25 eV": 21, "1.5 eV": 15, "2 eV": 9.7, "3 eV": 8.6, "5 eV": 9.0}, "plasmonic_quality_−ε1/ε2_at_633_nm": 0.38, "colour_CIELAB": {"L*": 72, "a*": 5, "b*": 14, "C*": 15}, "sunlight_absorbed_by_an_opaque_piece_percent": 42, "daylight_through_a_10_nm_film_percent": 44, "width_of_hyperbolic_range_eV": 0.0, "absorption_of_a_small_sphere_in_water_um2_per_um3": {"400 to 700 nm": 22, "700 to 1350 nm": 6.5}, "mean_interband_ε2_from_800_to_2500_nm": 32}, "structure": {"cell": {"a": 4.78, "b": 6.805, "c": 14.369}, "sites": [["Y", "2a", 0, 0, 0], ["Y", "4i", 0, 0, 0.3324], ["Y", "4j", 0.5, 0, 0.1661], ["Hf", "2d", 0.5, 0, 0.5], ["Rh", "4h", 0, 0.2315, 0.5], ["Rh", "8l", 0, 0.2603, 0.1587]], "relaxed_in": "r²SCAN", "starting_structure": "a calculated one from the Alexandria database"}, "ground_state": {"method": "r²SCAN", "program": "dft", "energy_above_hull_meV_per_atom": 10, "magnetic_order": "none"}, "notes_on_the_results": {"notes": ["The free electrons' plasma energy is 4.58 eV (4.6 along a, 4.5 along b and 4.6 along c). The mean ε₁ first rises through zero at 2.39 eV, but with an ε₂ of 7.7 that is too damped to count as a plasmon. The lowest zero that is sharp, or has little loss, is the plasmon at 11.49 eV.", "Up to 8 eV, the mean ε₂ of the transitions between bands has a local peak of 13 at 4.3 eV. It is already over 1 at 0.3 eV, the lowest energy that is looked at, so no onset is given. A clear window, in which it stays under 1 just above the plasmon, is looked for only where the plasmon lies under 5 eV.", "Between 0.5 and 5 eV, a small sphere of it in water absorbs with its most prominent peak at 2.38 eV, where its cross-section for each volume is 27 μm² per μm³ and ε is −0.30 + 7.7i for the polarisation that absorbs most. By 5 eV that cross-section has risen further, to 57. The sphere's plasmon needs ε₁ near −3.5 and a small ε₂.", "From 4.44 eV to 4.56 eV, ε₁ is negative for one polarisation and positive for another. But to count as hyperbolic it has to be larger in size than ε₂ in both, and no such range is 0.05 eV wide. Within that stretch it comes nearest at 4.48 eV, where ε is −0.71 + 14i along a, 0.60 + 13i along b and −0.25 + 13i along c."]}, "run_times": {"this_property": ["r²SCAN single point with independent-particle optics (12 atoms, 243 k-points, 222 bands, k·p interpolation between the k-points): 3.6 min on 4 vCPUs (AMD EPYC)."]}}